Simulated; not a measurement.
{"formula": "SrAl2GeO6", "space_group": "C2/c", "property": "point defect", "of": {"defect": "Al vacancy"}, "method": {"name": "r²SCAN supercell at one k-point, searched from several starting structures in PBEsol, corrected for its size, and set against HSE06's band edges", "program": "VASP 6.6.1, with our DFT code for the band edges and the permittivity, and pydefect 0.10.1 for the correction"}, "notes": ["Charges from +3 to −3 were calculated, in a supercell of 80 atoms whose images lie 10.2 Å apart. There, at one mean-value k-point, away from Γ, VASP relaxed 58 defect structures with PBEsol, and then, with r²SCAN, the best at each charge that the defect held. A relaxation stops, often at its first step in the second functional, once it is predicted to gain under 4 meV more in the first or 8 meV in the second, and that gain is counted. One that runs out of steps may have up to 50 meV left. The size correction (after Kumagai and Oba) uses a static permittivity of 6.3 to 8.3 by axis.", "Each charge's spin was chosen at a k-point that splits degenerate levels, and in PBEsol unless another came close there, so a higher one may be the true one. Only the nearest neighbours are listed, so longer bonds may be left out.", "The remaining notes are on the crystal's structure and ground state.", "The gap in r²SCAN is typically 20 to 30% too narrow, by our tests."], "caution": "Some of these results are doubtful; see the notes after them.", "structure": {"cell": {"a": 9.625, "b": 10.931, "c": 5.618, "beta": 110.07}, "sites": [["Sr", "4e", 0, 0.1542, 0.25], ["Al", "8f", 0.2362, 0.08, 0.8419], ["Ge", "4e", 0, 0.6947, 0.25], ["O", "8f", 0.0779, 0.3739, 0.0439], ["O", "8f", 0.1354, 0.2117, 0.698], ["O", "8f", 0.179, 0.0229, 0.0849]], "relaxed_in": "r²SCAN", "starting_structure": "a calculated one from the Alexandria database"}, "values": {"stable_charges": null, "transition_levels": null, "formation_energy_with_fermi_level_at_valence_band_top_eV": null, "formation_energy_with_fermi_level_in_mid_gap_eV": null}, "ground_state": {"method": "r²SCAN", "program": "our DFT code", "energy_above_hull_meV_per_atom": 60, "magnetic_order": "none"}, "notes_on_the_results": {"notes": ["The band edges are HSE06's, by our DFT code, 5.6 eV apart. Aligned by the mean electrostatic potential, HSE06's valence-band top lies 0.83 eV below r²SCAN's, and its conduction-band bottom 0.29 eV above r²SCAN's, whose gap is 4.49 eV with the supercell's settings. Unless it is said below, a deep level stays put while those edges move, so its depth changes by that edge's shift.", "The defect's levels aren't settled, since at a charge of +2 the whole cell rearranged. Started from the same rearrangement, the perfect supercell gains nothing that matters in PBEsol, so the rearrangement is the defect's own, and reaches too far for this cell.", "The study goes on without counting those runs of the defect, so none of the numbers below is settled. As the Fermi level rises through the gap, the defect's charge goes from +3 to +2, then +1, then 0, then −1, then −3. (+3/+2) lies 0.24 eV above the valence-band top and 5.38 eV below the conduction-band bottom. (+2/+1) lies 1.28 eV above the valence-band top and 4.34 eV below the conduction-band bottom. (+1/0) lies 1.86 eV above the valence-band top and 3.75 eV below the conduction-band bottom. (0/−1) lies 1.89 eV above the valence-band top and 3.72 eV below the conduction-band bottom. (−1/−3) lies 3.25 eV above the valence-band top and 2.36 eV below the conduction-band bottom. It takes more than one electron at once (negative U), and there the charge −2 lies 0.11 eV higher.", "At a charge of −3, its 4 nearest O (at first 1.76 Å away) move by 0.3 to 0.6 Å outwards. At a charge of −1, one O atom nearby moves 1.3 Å, and then has 1 O at 1.47 Å, while one other O atom moves 0.8 Å. At a charge of 0, with one unpaired electron and 94% of the atoms' spin on two O, one O atom nearby moves 1.1 Å, and then has 1 Al at 1.74 Å, 1 Ge at 1.85 Å and 1 Sr at 2.59 Å, while 4 other O atoms move 0.6 to 0.9 Å, and two O have formed a bond of 1.33 Å. At a charge of +1, with two unpaired electrons and 87% of the atoms' spin on two O, one O atom nearby moves 1.3 Å, and then has 1 O at 1.24 Å, while 3 other O atoms move 0.8 to 1.2 Å. At a charge of +2, with one unpaired electron and 64% of the atoms' spin on one O, one O atom nearby moves 1.9 Å, into the empty site, and then has 1 O at 1.38 Å, while one other O atom moves 1.2 Å, and 4 atoms have between them formed 2 O–O bonds of 1.38 to 1.45 Å.", "Formation energy, not settled: 4.50 eV with the Fermi level in mid-gap (2.04 eV at the valence-band top and −3.02 eV at the conduction-band bottom), under the conditions of growth that favour the defect most, with a chemical potential, counted from the element at 0 K, of −6.63 eV for Al, in equilibrium with O₂ gas at 1000 K and 1 bar, solid SrAl₁₂O₁₉ from the Materials Project, solid Sr₂Al₂GeO₇ (structure by analogy) and solid Sr₃Al₂Ge₄O₁₄ from our own calculations. Under the conditions that favour it least, it costs 2.64 eV more. Where the energy is below zero, the defect would form until it had moved the Fermi level. These energies put the crystal 60 meV per atom above its competing phases of other formulas, so it is taken as level with them, which narrows the chemical potentials' range or fixes them.", "At a charge of −3 the defect can capture a hole from the valence-band top, which frees 3.15 eV. Its luminescence isn't settled, since its levels aren't, so these numbers are only for information. The atoms then move, by 7.0 amu^½ Å in mass-weighted distance, and give 1.03 eV to phonons, so the emission peaks at 2.12 eV. Of that relaxation, 0.40 eV is the correction for the cell's size, mostly for the ions' polarisation beyond it. The motion and its forces are only those within the cell. By the forces that set off that motion, the phonons' mean energy is 44 meV, and so the Huang–Rhys factor is 23. That makes the band 0.50 eV wide at half its height in the cold, and 0.60 eV at 300 K. The two states' parabolas cross 1.1 eV up, which is the classical barrier to capture without light. Any error in HSE06's gap passes into these energies. This capture is at the level (−2/−3), 3.15 eV above the valence-band top and 2.46 eV below the conduction-band bottom. That isn't among the levels above, since the state at a charge of −2 misses being stable by 0.11 eV where it comes nearest. In that state, with one unpaired electron and 93% of the atoms' spin on two O, its 4 nearest O (at first 1.76 Å away) move by up to 0.6 Å outwards and 0.2 Å inwards.", "At a charge of +2 and −1 at least one starting structure didn't settle, or rearranged the whole cell, and is left out. At a charge of −1 or above, the vacancy's holes can bond the anions around it in many ways. So further starting structures brought those anions together, or moved one towards the empty site. The most promising new structures, if any, were also relaxed in r²SCAN, and count where it finds them clearly lower. A still lower one isn't ruled out. That near the valence-band top, and at so high a charge, (+3/+2) may not lie in the gap at all, given the error of the correction for the cell's size.", "These further numbers aren't settled. Another state at a charge of +2 isn't counted, since the whole cell rearranged. If it is counted, then by r²SCAN's own states, at +3, +2, +1, 0, −1, −2 and −3, (+2/+1) lies 1.62 eV above the valence-band top."], "on_the_method": {"known_error": "This sort of defect wasn't checked systematically, but donors' levels deeper than 0.1 eV were 0.4 eV from measured ones on average, and anion vacancies' 0.6 eV; formation energies were 0.5 eV off for Schottky and Frenkel pairs, nearly all in halides, and a like calculation of neutral oxygen vacancies was 0.8 eV off."}}, "run_times": {"this_property": ["Our DFT code, r²SCAN single point (20 atoms, 36 k-points): 25 s on 4 vCPUs (Intel Xeon).", "Our DFT code, HSE06 single point (20 atoms, 24 k-points): 62 s on 16 vCPUs (Intel Xeon).", "Our DFT code, r²SCAN single point with band energies (20 atoms, 75 k-points, bands at 4 k-points): 32 s on 4 vCPUs (Intel Xeon).", "Our DFT code, r²SCAN DFPT Γ-point phonons, permittivity and Born charges with their ground state (20 atoms, 36 k-points, further k-points of its own for the field's response): 82 s on 16 vCPUs (Intel Xeon).", "pydefect, finite-size charge corrections, 64 runs: 1 to 3 s each on 4 vCPUs, summing to 1.9 min.", "Its runs, timed or not, include those on the perfect crystal, and any on an element, but not those behind its hull of competing phases."]}}